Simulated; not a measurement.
{"formula": "Rb2CdU3S8", "space_group": "R3m", "property": "magnetic ground state among collinear orders", "method": {"name": "r²SCAN+rVV10", "program": "dft", "known_error": "On compounds of Ce, Yb and the actinides in our tests, it told rightly whether a magnet has a net moment or is an antiferromagnet in 29 of 41, and gave moments to 30 of 43 that have no magnetic order. Its competing phases and elements may have used any of our builds. Put on one zero, their energies agreed within 0.13 meV per atom in nine of ten, but about one magnetic run in fifty ended in another state."}, "notes": ["The moments are spins alone, and a site's is that within a sphere whose radius is about 0.4 of its atom's shortest bond.", "A label such as S1 counts that element's sites, in the structure's order.", "The values with spin–orbit coupling rest on a further run, with no atom moved and the spins started along c. All the others leave it out. A small change in an actinide's spin doesn't show that the coupling matters little.", "A partly filled 5f shell has several states in r²SCAN, and a calculation can end in one that is up to 0.1 eV per atom above the lowest, with another gap and another ranking of the magnetic orders.", "The moments on uranium are the spins alone, without the orbital moment, which opposes the spin and is usually as large or larger. The real moments on uranium, and their order, may be quite different, or they may vanish.", "r²SCAN puts the filled 5f levels of uranium too high and the empty ones too low, so the real gap may be much wider than r²SCAN's."], "caution": "Some of these results are doubtful; see the notes after them.", "values": {"magnetic_order": "ferromagnetic", "kind_of_order_is_decided_in_this_method": false, "net_moment_μB_per_formula_unit": 6.0, "magnetisation_T": 0.16, "site_moments_μB": {"U": 1.92, "S1": -0.07, "S2": -0.07, "S3": -0.06, "S4": -0.07}, "with_spin_orbit": {"sizes_of_spin_moments_μB": {"U": 1.78}, "net_spin_moment_μB_per_formula_unit": 5.67}, "without_it_on_the_same_k_points": {"sizes_of_spin_moments_μB": {"U": 1.92}, "net_spin_moment_μB_per_formula_unit": 6.0}}, "structure": {"cell": {"a": 7.997, "c": 24.281}, "sites": [["Rb", "3a", 0, 0, 0], ["Rb", "3a", 0, 0, 0.3499], ["Cd", "3a", 0, 0, 0.5105], ["U", "9b", 0.1653, 0.8347, 0.8315], ["S", "3a", 0, 0, 0.2215], ["S", "3a", 0, 0, 0.7722], ["S", "9b", 0.163, 0.837, 0.1064], ["S", "9b", 0.1728, 0.8272, 0.5602]], "relaxed_in": "r²SCAN+rVV10", "starting_structure": "a calculated one from the Alexandria database"}, "ground_state": {"method": "r²SCAN+rVV10", "program": "dft", "energy_above_hull_meV_per_atom": 51}, "notes_on_the_results": {"notes": ["By their coarse meshes of k-points, the list's energies can be several meV off.", "The magnetic order is undecided, since the lowest states are too close to rank with confidence. One of them has opposed spins and no net moment, and the values are for another.", "This is the lowest state found from eight collinear starts. The list's distances and energies, per U, are from rougher runs with fewer k-points, on the structure relaxed from parallel spins. With the full k-points, and relaxed only where that promised a gain, the best other state lies within 0.1 meV per U of it. The list leaves out further states, from +37 up."]}}